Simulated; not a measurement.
{"formula": "GaGeSbSe", "space_group": "P3m1", "property": "band gap under pressure", "method": {"name": "r²SCAN+rVV10, from cells of slightly less and more volume with the shape and atoms relaxed, at 0 K", "program": "dft", "known_error": "In our tests of r²SCAN on nine mostly stiff crystals without moments, the gap's dE/d ln V was on average 1.0 eV from the measured one and its dE/dP 7 meV per GPa, though a soft crystal's error per GPa can be many times that."}, "notes": ["Its molecules, chains or layers are only weakly bound to one another, so the modulus, and any slope per GPa, is rough.", "The slopes leave out spin–orbit coupling, which can change them."], "caution": "The crystal's structure or ground state is in some doubt; see the notes after the results.", "values": {"gap_slope_with_pressure_meV_per_GPa": -186, "gap_slope_with_log_volume_eV": 4.24, "least_direct_gap_slope_with_log_volume_eV": 4.01, "hydrostatic_bulk_modulus_GPa": 22.9}, "structure": {"cell": {"a": 3.956, "c": 8.052}, "sites": [["Ga", "1a", 0, 0, 0], ["Ge", "1a", 0, 0, 0.3001], ["Sb", "1b", "1/3", "2/3", 0.4577], ["Se", "1c", "2/3", "1/3", 0.8701]], "relaxed_in": "r²SCAN+rVV10", "starting_structure": "a calculated one from the Alexandria database"}, "ground_state": {"method": "r²SCAN+rVV10", "program": "dft", "energy_above_hull_meV_per_atom": 73, "band_gap_eV": 0.49, "band_gap_with_spin_orbit_eV": 0.42, "magnetic_order": "none"}, "notes_on_the_results": {"notes": ["With 2% less and more volume (steps of 0.02 in ln V), and the shape and atoms relaxed, the pressure changes by +0.51 and −0.40 GPa, which is a bulk modulus of 22.9 GPa. Each 1% of volume changes a by 0.08% and c by 0.84%.", "The r²SCAN+rVV10 gap changes by −84 meV when squeezed and by +86 meV when stretched, so dE/d ln V is 4.24 eV and dE/dP is −185.6 meV per GPa.", "The least direct gap changes by −77 meV when squeezed and by +83 meV when stretched, so its dE/d ln V is 4.01 eV and its dE/dP is −175.3 meV per GPa.", "The remaining notes are on the crystal's structure and ground state.", "In r²SCAN+rVV10, a gap as narrow as this crystal's is often half the real one, or less."]}, "run_times": {"this_property": ["r²SCAN+rVV10 relaxation in a fixed cell, 5 runs (4 atoms, 450 k-points): from 13 s (1 step) to 26 s (6 steps) on 4 vCPUs (AMD EPYC), summing to 88 s.", "r²SCAN+rVV10 single point with band energies, 3 runs (4 atoms, 243 k-points, bands at 53 k-points): 7 to 11 s each on 4 vCPUs (AMD EPYC), summing to 26 s.", "Together these used 7.6 vCPU-minutes."]}}